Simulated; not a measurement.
{"property": "core-level binding energies and their shifts (XPS)", "surface": "bare Co(0001)", "species": "SiH2I2 (diiodosilane), after a reaction on the surface. It is split into SiH (bonded to the surface's Co), H (bonded to the surface's Co) and 2 × I (bonded to the surface's Co). Within the adsorbate 1 Si–H and 2 I–Si bonds opened.", "structure_from": "r²SCAN+rVV10 in our DFT code relaxed it, after a search with a learned potential. That search was for the whole adsorbate and met this product on the way, so other products may lie lower, and the barrier to it wasn't calculated. In that functional it lies at -4.36 eV from the clean slab and the free adsorbate.", "series": ["Core levels of the products of the adsorption of the disubstituted silanes, SiH2X2, on bare Co(0001), changing the group X", "Core levels of the products of the adsorption of SiH2I2 on the close-packed faces of bare metals, changing the metal", "Core levels of the products of the adsorption of SiH2I2 on the metals, nitrides and oxides that meet in selective deposition, changing the surface"], "slab": "The slab was cut from the bulk crystal, with 4 atomic layers. The lowest 2 are held at the bulk's places. Here its cell has 64 Co, Si, 2 H and 2 I in all, on 0.84 nm², which makes 1.19 of the added species per nm².", "definition": "A binding energy is the energy that takes one electron out of that atom's core shell, with the other electrons relaxed and the nuclei held, as in the main line of an X-ray photoelectron spectrum (XPS). It counts from the Fermi level. For a shift from a gas, the clean face's work function is added. A shift is this line less the other, so that a positive one is a higher binding energy. Its initial-state part is the change in the depth of the shell's Kohn–Sham level without a hole, and its final-state part is the rest, which is negative where the hole is better screened. Satellites, multiplets and vibrations are left out.", "method": "Plane-wave PAW DFT in VASP 6.6.1, in r²SCAN, RPBE and PBEsol, all on that one structure, with a cutoff of 450 eV, real-space projectors, Gaussian smearing of 0.15 eV, a shifted 3×3 mesh, and the Coulomb kernel cut off across the vacuum. The PAW files are Co, Si_GW, H and I. Each energy is the difference of two self-consistent total energies, with and without the hole (ΔSCF). The hole is spherical and has no spin, and the rest of the core is frozen. The runs are spin-polarised, with a free moment. The electron goes to the Fermi level. Our own classical correction, for a charge and its mirror image with the calculated dipole, takes out the repulsion of the hole's periodic images. Charges are Bader's, from critic2, and count the hole's own. They're only a rough guide to a shift, since a hole makes its atom's basin swell, and the border between two atoms of one element moves easily. So a species' gain of Bader electrons overstates what the hole draws from the slab, most of all where its atom is bonded to the surface. A bond here is a distance within about 0.4 Å of the sum of two covalent radii. For H that is 0.3 Å, so a line's fragment may be named without an H that bridges to the surface.", "scale": "The calculation gives only differences, so each functional is made to match one measured line of each element, which no shift depends on: Si 2p3/2 at 107.1 eV in SiH4 gas (our estimate from the 107.3 eV that Ozaki et al., 2016 give for Si 2p, which we take for the doublet's centre); I 3d5/2 at 627.56 eV in HI gas (as given by Beach, 1985); Co 2p3/2 at 778.06 eV from the Fermi level in CoTe₂ (as given by Shelke et al., 2025).", "known_errors": "Our lab check was on faces of metals, clean and with atoms or small molecules. r²SCAN missed 19 measured shifts of the substrate's own top atoms by 0.07 eV on average, or 20% of their mean size (RPBE by 0.06 eV and PBEsol by 0.06 eV), and by 0.1 at most, and had the right sign in 15 of the 15 of 0.2 eV or more. It missed 34 binding energies by 0.20 eV on average, or 0.05% (RPBE by 0.26 eV and PBEsol by 0.27 eV), and by 0.7 at most. In a change of those from one species or surface to another it missed by 0.29 eV, or 23% of the changes' mean size. That met our own marks. It had no case like this one, with such a species on this sort of substrate, so these values' errors may be larger. The scale of Co is set in a metallic crystal, and carries over to other materials less well. On such scales r²SCAN's binding energies of gases were off from measurements by -0.1 to +0.1 eV for Sn, -1.2 to -0.3 eV for Ti, -1.1 to -0.3 eV for Cr, +0.3 to +0.4 eV for Fe and +0.2 to +0.9 eV for Co (at most 0.3%), and no other element was tested. A distance between such a line and another element's has that error too, and shifts between like compounds should be surer. On the molecules by which we chose the PAW files, r²SCAN's shifts differed on average from those of all-electron PySCF, whose whole core relaxes, by 0.18 eV for Si (7%; 6 molecules; 0.11 eV in the final-state part alone), 0.05 eV for I (1%; 3 molecules; 0.32 eV in the final-state part alone) and 0.04 eV for Co (5%; 2 molecules; 0.17 eV in the final-state part alone). In tests on Al, Cu or Ru, a line moved by 0.02 eV on average and 0.07 at most with the holes twice as far apart, at the same coverage (6 holes, in PBEsol); by 0.01 eV on average and 0.02 at most with a finer k-mesh (6 holes, in PBEsol); by 0.04 eV on average and 0.14 at most with a cutoff of 600 eV and exact projectors (6 holes, in r²SCAN). At the top of a tall species the holes' distance moved one by 0.11 eV. No thicker slab of a metal was tested. No shift of a surface species from a free molecule was checked against measurements, and such a one also has the error of the face's vacuum level. The lines are for this coverage, and include the field of the species in the other cells. In three PBEsol tests outside metals, a quarter of the coverage moved a line by 0.14 to 0.37 eV, or 14 to 27% of the species' change to the vacuum level. A line also depends on its structure: bonds 0.02 Å shorter moved one molecule's Hf 4f by 0.22 eV.", "substrate": {"about": "Its own lines are of a hole in a supercell of 36 atoms of the bulk crystal, at the slab's calculated lattice. The scales' crystals have lattices of their own, so even a pure metal's line can differ a little from the one that sets its scale.", "binding_energy_eV": {"Co 2p3/2": {"r²SCAN": 778.42, "RPBE": 778.29, "PBEsol": 778.35}}, "clean_face's_work_function_eV": {"r²SCAN": 5.01, "RPBE": 4.78, "PBEsol": 5.1}, "work_function_with_the_species_in_r²SCAN_eV": 4.33}, "lines": [{"line": "Si 2p3/2", "atom": "Si1", "which_is": "Si in SiH, bonded to H, and to 3 Co of the surface", "atoms_like_it_with_itself": 1, "bond_lengths_ang": {"H": [1.49], "surface Co": [2.22, 2.22, 2.26]}, "height_over_the_clean_face's_outermost_heavy_atom_ang": 1.7, "binding_energy_eV": {"r²SCAN": 98.85, "RPBE": 99.0, "PBEsol": 99.14}, "shifts": [{"from": "free SiH2I2's Si bonded to 2 H and 2 I", "eV": {"r²SCAN": -4.16, "RPBE": -4.06, "PBEsol": -3.72}, "initial-state_part_in_r²SCAN_eV": -0.76, "final-state_part_in_r²SCAN_eV": -3.4}], "in_r²SCAN": {"bader_charge_without_and_with_the_hole_e": [0.94, -0.06], "species'_gain_of_bader_electrons_with_the_hole": 1.65, "correction_for_the_hole's_images_already_included_eV": 0.0}}, {"line": "I 3d5/2", "atom": "I2", "which_is": "I, bonded to 3 Co of the surface", "atoms_like_it_with_itself": 2, "bond_lengths_ang": {"surface Co": [2.59, 2.66, 2.72]}, "height_over_the_clean_face's_outermost_heavy_atom_ang": 2.3, "binding_energy_eV": {"r²SCAN": 619.54, "RPBE": 619.57, "PBEsol": 619.55}, "shifts": [{"from": "free SiH2I2's I bonded to Si", "eV": {"r²SCAN": -2.09, "RPBE": -2.24, "PBEsol": -1.99}, "initial-state_part_in_r²SCAN_eV": 0.87, "final-state_part_in_r²SCAN_eV": -2.96}], "in_r²SCAN": {"bader_charge_without_and_with_the_hole_e": [-0.32, 0.03], "species'_gain_of_bader_electrons_with_the_hole": 0.75, "correction_for_the_hole's_images_already_included_eV": -0.01}}, {"line": "Co 2p3/2", "atom": "Co3", "which_is": "surface Co bonded to 9 Co, and to Si of the species", "atoms_like_it_with_itself": 3, "bond_lengths_ang": {"Co": "2.39 to 2.52", "species Si": [2.26]}, "height_over_the_clean_face's_outermost_heavy_atom_ang": 0.0, "doubt": "The atom has a moment, so its measured line is split by the hole's spin, and this is only about the mean of those parts.", "binding_energy_eV": {"r²SCAN": 778.33, "RPBE": 778.17, "PBEsol": 778.2}, "shifts": [{"from": "the substrate's own line", "eV": {"r²SCAN": -0.09, "RPBE": -0.13, "PBEsol": -0.15}, "initial-state_part_in_r²SCAN_eV": -0.09, "final-state_part_in_r²SCAN_eV": 0.0}], "in_r²SCAN": {"bader_charge_without_and_with_the_hole_e": [-0.13, -0.2], "moment_without_and_with_the_hole_muB": [1.65, 0.34], "correction_for_the_hole's_images_already_included_eV": 0.0}}, {"line": "Co 2p3/2", "atom": "Co4", "which_is": "surface Co bonded to H and 9 Co", "atoms_like_it_with_itself": 3, "bond_lengths_ang": {"H": [1.73], "Co": "2.39 to 2.49"}, "height_over_the_clean_face's_outermost_heavy_atom_ang": 0.0, "doubt": "The atom has a moment, so its measured line is split by the hole's spin, and this is only about the mean of those parts.", "binding_energy_eV": {"r²SCAN": 778.36, "RPBE": 778.13, "PBEsol": 778.17}, "shifts": [{"from": "the substrate's own line", "eV": {"r²SCAN": -0.05, "RPBE": -0.16, "PBEsol": -0.18}, "initial-state_part_in_r²SCAN_eV": -0.03, "final-state_part_in_r²SCAN_eV": -0.02}], "in_r²SCAN": {"bader_charge_without_and_with_the_hole_e": [0.11, -0.02], "moment_without_and_with_the_hole_muB": [1.85, 0.47], "range_of_the_like_atoms'_initial-state_shifts_from_this_one_eV": [-0.01, 0.04], "correction_for_the_hole's_images_already_included_eV": 0.0}}, {"line": "Co 2p3/2", "atom": "Co5", "which_is": "surface Co bonded to 9 Co, and to I of the species", "atoms_like_it_with_itself": 6, "bond_lengths_ang": {"Co": "2.40 to 2.49", "species I": [2.63]}, "height_over_the_clean_face's_outermost_heavy_atom_ang": 0.0, "doubt": "The atom has a moment, so its measured line is split by the hole's spin, and this is only about the mean of those parts.", "binding_energy_eV": {"r²SCAN": 778.29, "RPBE": 778.14, "PBEsol": 778.18}, "shifts": [{"from": "the substrate's own line", "eV": {"r²SCAN": -0.12, "RPBE": -0.16, "PBEsol": -0.17}, "initial-state_part_in_r²SCAN_eV": -0.14, "final-state_part_in_r²SCAN_eV": 0.02}], "in_r²SCAN": {"bader_charge_without_and_with_the_hole_e": [0.04, -0.06], "moment_without_and_with_the_hole_muB": [1.81, 0.5], "range_of_the_like_atoms'_initial-state_shifts_from_this_one_eV": [-0.02, 0.07], "correction_for_the_hole's_images_already_included_eV": 0.0}}], "agreement_of_the_functionals": {"shifts_whose_sign_they_agree_on": 3, "shifts_whose_sign_they_disagree_on": 0, "other_shifts_within_0.1_eV_of_zero_in_one_or_more": 2, "their_mean_span": "0.18 eV, or 14% of the shifts' mean size"}, "clean_face's_top_atoms'_binding_energies_in_r²SCAN_eV": ["Co bonded to 9 Co, 0.0 Å deep: 778.28", "Co bonded to 12 Co, 1.9 Å deep: 778.47"], "structure": {"about": "In Å, with z along the outward normal. The atoms with lines are numbered, and the rest of the species and the slab's nearest atoms follow.", "cell_ang": [[9.853, 0.0, 0.0], [-4.927, 8.533, 0.0], [0.0, 0.0, 20.0]], "atoms": ["Si1 0.00 0.00 0.00", "I2 1.42 3.78 0.55", "Co3 1.31 0.72 -1.69", "Co4 -1.17 4.99 -1.69", "Co5 -1.19 9.27 -1.69", "H 0.02 0.06 1.49", "I 0.02 8.56 0.53", "H -2.39 5.65 -0.65", "Co 0.05 -1.44 -1.68", "Co -1.21 0.76 -1.70", "Co 1.29 -0.69 -3.62", "Co -1.16 3.58 -3.62", "Co -1.18 7.84 -3.61", "Co 2.53 1.46 -3.64", "Co -2.40 5.72 -3.63", "Co 0.05 5.72 -3.63", "Co 0.05 9.98 -3.62", "Co 0.06 1.45 -3.63", "Co 2.49 -1.40 -1.59", "Co 2.55 2.85 -1.67", "Co -3.64 4.99 -1.68", "Co -2.41 2.85 -1.74", "Co 0.03 2.84 -1.59", "Co 1.29 5.05 -1.70", "Co 0.07 7.14 -1.69", "Co 1.30 9.28 -1.66", "Co 0.07 11.42 -1.74", "Co 2.56 7.14 -1.70", "Co 1.28 3.58 -3.60", "Co 1.28 7.85 -3.62", "Co 1.29 12.12 -3.65"]}, "run_times": ["the ground state of a slab in VASP, in PBEsol and then RPBE and then r²SCAN (69 atoms): 3,820 s on 16 vCPUs (AMD EPYC).", "a core hole of a slab in VASP, in PBEsol and then RPBE and then r²SCAN, 5 runs (69 atoms): 5,965 to 9,581 s each on 16 vCPUs (AMD EPYC)."]}